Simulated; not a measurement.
{"formula": "Ba3CdRuO6", "space_group": "R-3c", "property": "electric field gradients and quadrupole couplings", "method": {"name": "r²SCAN", "program": "dft", "known_error": "In our tests on 74 crystals, none a known magnet or with a U, 83 quadrupole couplings lay typically 10% from the measured ones, but small ones can be far off, and in four salts with nearly degenerate d orbitals Fe's Mössbauer splittings were mostly 1.6 to 3 times too large."}, "notes": ["The gradients are for atoms at rest. Vzz is the tensor's principal value of largest size. A coupling is the size of eQVzz/h, for the isotope's tabulated quadrupole moment Q (Stone, IAEA, INDC(NDS)-0833, 2021).", "The remaining notes are on the crystal's structure and ground state.", "r²SCAN can choose the wrong magnetic order, or give one to a crystal that really has none."], "caution": "Some of these results are doubtful; see the notes after them.", "structure": {"cell": {"a": 10.176, "c": 11.871}, "sites": [["Ba", "18e", 0.3604, 0, 0.25], ["Cd", "6a", 0, 0, 0.25], ["Ru", "6b", 0, 0, 0], ["O", "36f", 0.0168, 0.1663, 0.3958]], "relaxed_in": "r²SCAN", "starting_structure": "a guess, made by putting other elements into another crystal's structure, and relaxing or resizing it with learned potentials"}, "values": {"sites": {"Ba": {"Vzz_1e21_V_per_m2": 10.5, "asymmetry": 0.95, "isotope": "137Ba", "quadrupole_coupling_size_MHz": 59.9, "highest_NQR_line_MHz": 34.2}, "Cd": {"Vzz_1e21_V_per_m2": -11.9, "asymmetry": 0.19}, "Ru": {"Vzz_1e21_V_per_m2": 14.8, "asymmetry": 0.27, "isotope": "101Ru", "quadrupole_coupling_size_MHz": 165, "highest_NQR_line_MHz": 48.8}, "O": {"Vzz_1e21_V_per_m2": 5.17, "asymmetry": 0.89, "isotope": "17O", "quadrupole_coupling_size_MHz": 3.2, "highest_NQR_line_MHz": 0.862}}}, "ground_state": {"method": "r²SCAN", "program": "dft", "energy_above_hull_meV_per_atom": 0, "magnetic_order": "ferromagnetic", "kind_of_order_is_decided_in_this_method": false}, "notes_on_the_results": {"notes": ["By Löwdin's projections, O's p orbital along the axis of Vzz holds 1.57 electrons, and the two across it 1.71 each on average. These counts move charge from anions to cations, so they compare only between sites with like neighbours, and to about 0.03 electron. In our tests an imbalance of under 0.2 electron followed the gradient poorly.", "The gradients are those of the magnetic state, whose order, uneven filling of the orbitals or slight distortion can give a site a gradient or an asymmetry that the structure's symmetry forbids. Where it makes a site's atoms differ, the largest is given. Vzz runs from +4.25 to +5.17 at O and from +9.8 to +10.5 at Ba. An NQR line leaves out the hyperfine field of that order, which would split it.", "Where the asymmetry is near 1, Vzz's sign and axis say little.", "The remaining notes are on the crystal's structure and ground state.", "The magnetic order is undecided, since the lowest states are too close to rank with confidence.", "A distortion to a lower symmetry strains the crystal by up to 1.4% and shifts atoms by up to 0.07 Å, which is averaged out in the structure that is given.", "Without a U, the gap in r²SCAN of a compound with moments on an open d shell can be several times too narrow.", "The ground state leaves out spin–orbit coupling, which is strong on Ru, and can change or remove the moments, and with them the order and any gap."]}, "run_times": {"this_property": ["r²SCAN single point with electric field gradients (22 atoms, 120 k-points, spin-polarised): 47 s on 16 vCPUs (Intel Xeon).", "r²SCAN single point (22 atoms, 120 k-points, spin-polarised): 60 s on 16 vCPUs (Intel Xeon).", "Together these used 29 vCPU-minutes."]}}